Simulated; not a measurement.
{"material": "In(101) on NiSi(210) (MnP structure)", "family": "metal films on silicides and a germanide", "design": {"metal": "In(101)", "substrate": "NiSi(210)"}, "interface": "In(101) on NiSi(210) (MnP structure)", "metal_structure": "body-centred tetragonal", "model": "A clean film on a clean face, at 0 K. It is strained to a common cell with at least six of its atoms to a layer, and never to a smaller one or a multiple of that, even where the two lattices match, so it usually meets the face at many different sites. The work of adhesion is the work to part them, or twice the metal's surface energy if that is less. The contact angle follows from it by the Young–Dupré equation.", "method": "r²SCAN+rVV10 with PAW at 450 eV, in the DFT code. The learned potential PET-MAD searched for the face's reconstruction and the film's placing, and DFT relaxed the lowest that it found, with the ceramic's lower half held and the film's outer layers rigid. There is no dipole correction. Each material's crystal and surface energy, and an insulator's band edges, were calculated once beforehand, and aren't among this design's timed runs.", "check_against_measurements": {"summary": "No measurement of wetting was found for these crystals, so the values are unchecked. On insulating oxides and halides, the same method's changes were 0.73 J/m² off, against 0.84 for predicting none.", "properties": {}}, "caution": "Some of these results are doubtful; see the notes after them.", "work_of_adhesion_J_per_m2": 1.03, "work_to_part_J_per_m2": 1.86, "work_to_part_before_sides_relax_J_per_m2": 2.24, "work_to_part_by_PET_MAD_J_per_m2": 1.49, "given_back_as_sides_relax_J_per_m2": {"film": 0.25, "ceramic": 0.13}, "contact_angle_degrees": 0, "metal_surface_energy_J_per_m2": 0.52, "ceramic_surface_energy_mean_of_both_faces_J_per_m2": 2.23, "first_layer_above_highest_ceramic_atom_angstrom": 1.71, "first_layer_to_nearest_ceramic_atom": {"In–Si": {"least_angstrom": 2.71, "mean_angstrom": 2.85, "film_atoms": 10, "film_atoms_near_the_least": 10, "near_means_within_angstrom": 0.35}, "In–Ni": {"least_angstrom": 2.59, "mean_angstrom": 2.72, "film_atoms": 10, "film_atoms_near_the_least": 9, "near_means_within_angstrom": 0.35}}, "in_the_top_angstrom_of_a_cell_of_the_bare_face": "2 Si and 2 Ni", "area_angstrom2": 93.3, "film_principal_strains": [0.0157, -0.0335], "angle_as_laid_between_film_shortest_in_plane_bond_and_face_shortest_repeat_degrees": 31.2, "k_mesh": [5, 2, 1], "crystals": ["NiSi is indexed in Pnma, with a = 5.106 Å, b = 3.337 Å, c = 5.549 Å, as DFT relaxed it. It started from the Crystallography Open Database's entry 2300558, which PET-MAD relaxed first."], "structure_relaxed_by_PET_MAD": {"cell_angstrom": [[0.0, 5.549, 0.0], [-16.806, 0.0, 0.0], [0.0, 0.0, 30.726]], "elements": ["Si", "Si", "Si", "Si", "Ni", "Ni", "Ni", "Ni", "Ni", "Ni", "Ni", "Ni", "Si", "Si", "Si", "Si", "Si", "Si", "Si", "Si", "Ni", "Ni", "Ni", "Ni", "Ni", "Ni", "Ni", "Ni", "Si", "Si", "Si", "Si", "Si", "Si", "Si", "Si", "Ni", "Ni", "Ni", "Ni", "Ni", "Ni", "Ni", "Ni", "Si", "Si", "Si", "Si", "Si", "Si", "Si", "Si", "Ni", "Ni", "Ni", "Ni", "Ni", "Ni", "Ni", "Ni", "Si", "Si", "Si", "Si", "Si", "Si", "Si", "Si", "Ni", "Ni", "Ni", "Ni", "Ni", "Ni", "Ni", "Ni", "Si", "Si", "Si", "Si", "In", "In", "In", "In", "In", "In", "In", "In", "In", "In", "In", "In", "In", "In", "In", "In", "In", "In", "In", "In", "In", "In", "In", "In", "In", "In", "In", "In", "In", "In", "In", "In", "In", "In", "In", "In", "In", "In", "In", "In"], "positions_angstrom": [[-2.655, 2.029, 5.5], [-11.058, 2.029, 5.5], [-6.857, 0.744, 5.5], [-15.26, 0.744, 5.5], [-4.656, 1.026, 5.808], [-13.059, 1.026, 5.808], [-0.455, 1.747, 5.809], [-8.858, 1.747, 5.809], [-5.926, 4.63, 6.818], [-14.329, 4.63, 6.818], [-1.725, 3.692, 6.818], [-10.128, 3.692, 6.818], [-7.805, 3.372, 6.86], [-16.208, 3.372, 6.86], [-3.604, 4.95, 6.86], [-12.006, 4.95, 6.86], [-5.48, 2.402, 7.312], [-13.883, 2.402, 7.312], [-1.278, 0.37, 7.312], [-9.682, 0.37, 7.312], [-7.364, 1.062, 7.772], [-15.767, 1.062, 7.772], [-3.162, 1.711, 7.771], [-11.566, 1.711, 7.771], [-0.192, 4.503, 8.78], [-8.595, 4.503, 8.78], [-4.393, 3.82, 8.78], [-12.796, 3.82, 8.78], [-2.095, 3.237, 9.03], [-10.498, 3.237, 9.03], [-6.296, 5.085, 9.03], [-14.699, 5.085, 9.03], [-8.058, 2.309, 9.457], [-16.462, 2.309, 9.457], [-3.857, 0.465, 9.457], [-12.26, 0.465, 9.457], [-1.559, 1.045, 9.715], [-9.962, 1.045, 9.715], [-5.76, 1.729, 9.715], [-14.164, 1.729, 9.715], [-2.827, 4.504, 10.829], [-11.238, 4.498, 10.844], [-7.035, 3.82, 10.832], [-15.434, 3.822, 10.832], [-4.715, 3.218, 11.048], [-13.109, 3.198, 11.044], [-0.51, 5.114, 11.05], [-8.908, 5.128, 11.038], [-2.258, 2.314, 11.5], [-10.666, 2.304, 11.496], [-6.459, 0.458, 11.484], [-14.86, 0.456, 11.492], [-4.159, 1.038, 11.735], [-12.553, 1.013, 11.756], [0.05, 1.75, 11.738], [-8.363, 1.74, 11.741], [-5.409, 4.489, 12.804], [-13.779, 4.482, 12.784], [-1.208, 3.843, 12.796], [-9.56, 3.826, 12.75], [-7.318, 3.205, 13.201], [-15.746, 3.217, 13.2], [-3.128, 5.14, 13.183], [-11.54, 5.113, 13.274], [-4.969, 2.247, 13.512], [-13.358, 2.244, 13.492], [-0.771, 0.546, 13.489], [-9.171, 0.49, 13.519], [-6.855, 0.991, 13.723], [-15.236, 0.997, 13.747], [-2.647, 1.792, 13.765], [-11.023, 1.79, 13.755], [-8.101, 4.561, 14.914], [-16.621, 4.602, 14.826], [-3.934, 3.764, 14.8], [-12.436, 3.69, 14.92], [-1.718, 3.416, 15.062], [-10.165, 3.582, 14.908], [-5.786, 5.07, 15.06], [-14.412, 4.821, 14.99], [-6.613, 3.944, 17.41], [-7.977, 7.321, 15.968], [-9.61, 5.059, 17.206], [-11.327, 7.534, 16.798], [-12.818, 4.884, 17.272], [-14.364, 7.43, 16.193], [-16.452, 3.665, 17.231], [-17.837, 6.515, 16.319], [-20.151, 4.643, 17.21], [-4.476, 7.278, 16.38], [-6.683, 7.73, 19.868], [-8.354, 5.091, 19.919], [-10.03, 7.9, 19.622], [-11.661, 5.114, 20.006], [-13.409, 7.851, 19.713], [-15.014, 5.078, 19.663], [-16.777, 7.737, 19.875], [-18.348, 5.044, 19.684], [-20.107, 7.809, 19.652], [-4.964, 5.082, 19.852], [-4.978, 8.814, 22.527], [-6.659, 6.04, 22.527], [-8.339, 8.814, 22.527], [-10.02, 6.04, 22.527], [-11.7, 8.814, 22.527], [-13.381, 6.04, 22.527], [-15.062, 8.814, 22.527], [-16.742, 6.04, 22.527], [-18.423, 8.814, 22.527], [-20.104, 6.04, 22.527], [-6.822, 4.1, 25.226], [-8.502, 6.875, 25.226], [-10.183, 4.1, 25.226], [-11.864, 6.875, 25.226], [-13.544, 4.1, 25.226], [-15.225, 6.875, 25.226], [-16.906, 4.1, 25.226], [-18.586, 6.875, 25.226], [-20.267, 4.1, 25.226], [-5.141, 6.875, 25.226]]}, "structure_relaxed_by_DFT": {"cell_angstrom": [[0.0, 5.549, 0.0], [-16.806, 0.0, 0.0], [0.0, 0.0, 30.726]], "elements": ["Si", "Si", "Si", "Si", "Ni", "Ni", "Ni", "Ni", "Ni", "Ni", "Ni", "Ni", "Si", "Si", "Si", "Si", "Si", "Si", "Si", "Si", "Ni", "Ni", "Ni", "Ni", "Ni", "Ni", "Ni", "Ni", "Si", "Si", "Si", "Si", "Si", "Si", "Si", "Si", "Ni", "Ni", "Ni", "Ni", "Ni", "Ni", "Ni", "Ni", "Si", "Si", "Si", "Si", "Si", "Si", "Si", "Si", "Ni", "Ni", "Ni", "Ni", "Ni", "Ni", "Ni", "Ni", "Si", "Si", "Si", "Si", "Si", "Si", "Si", "Si", "Ni", "Ni", "Ni", "Ni", "Ni", "Ni", "Ni", "Ni", "Si", "Si", "Si", "Si", "In", "In", "In", "In", "In", "In", "In", "In", "In", "In", "In", "In", "In", "In", "In", "In", "In", "In", "In", "In", "In", "In", "In", "In", "In", "In", "In", "In", "In", "In", "In", "In", "In", "In", "In", "In", "In", "In", "In", "In"], "positions_angstrom": [[-2.655, 2.029, 5.5], [-11.058, 2.029, 5.5], [-6.857, 0.744, 5.5], [-15.26, 0.744, 5.5], [-4.656, 1.026, 5.808], [-13.059, 1.026, 5.808], [-0.455, 1.747, 5.809], [-8.858, 1.747, 5.809], [-5.926, 4.63, 6.818], [-14.329, 4.63, 6.818], [-1.725, 3.692, 6.818], [-10.128, 3.692, 6.818], [-7.805, 3.372, 6.86], [-16.208, 3.372, 6.86], [-3.604, 4.95, 6.86], [-12.006, 4.95, 6.86], [-5.48, 2.402, 7.312], [-13.883, 2.402, 7.312], [-1.278, 0.37, 7.312], [-9.682, 0.37, 7.312], [-7.364, 1.062, 7.772], [-15.767, 1.062, 7.772], [-3.162, 1.711, 7.771], [-11.566, 1.711, 7.771], [-0.192, 4.503, 8.78], [-8.595, 4.503, 8.78], [-4.393, 3.82, 8.78], [-12.796, 3.82, 8.78], [-2.095, 3.237, 9.03], [-10.498, 3.237, 9.03], [-6.296, 5.085, 9.03], [-14.699, 5.085, 9.03], [-8.058, 2.309, 9.457], [-16.462, 2.309, 9.457], [-3.857, 0.465, 9.457], [-12.26, 0.465, 9.457], [-1.559, 1.045, 9.715], [-9.962, 1.045, 9.715], [-5.76, 1.729, 9.715], [-14.164, 1.729, 9.715], [-2.828, 4.51, 10.825], [-11.247, 4.499, 10.847], [-7.038, 3.816, 10.831], [-15.433, 3.815, 10.831], [-4.715, 3.217, 11.041], [-13.111, 3.189, 11.039], [-0.51, 5.113, 11.044], [-8.911, 5.128, 11.026], [-2.266, 2.316, 11.491], [-10.673, 2.304, 11.491], [-6.469, 0.454, 11.469], [-14.868, 0.454, 11.49], [-4.17, 1.035, 11.723], [-12.562, 1.011, 11.75], [0.042, 1.751, 11.732], [-8.368, 1.742, 11.718], [-5.42, 4.49, 12.791], [-13.778, 4.482, 12.771], [-1.22, 3.84, 12.788], [-9.564, 3.828, 12.731], [-7.319, 3.198, 13.183], [-15.743, 3.204, 13.191], [-3.125, 5.149, 13.167], [-11.53, 5.11, 13.266], [-4.965, 2.264, 13.502], [-13.355, 2.257, 13.493], [-0.771, 0.531, 13.486], [-9.164, 0.483, 13.506], [-6.846, 0.991, 13.691], [-15.225, 0.99, 13.736], [-2.645, 1.791, 13.738], [-11.019, 1.779, 13.735], [-8.086, 4.556, 14.874], [-16.615, 4.586, 14.805], [-3.92, 3.775, 14.773], [-12.415, 3.7, 14.897], [-1.706, 3.392, 15.063], [-10.143, 3.547, 14.901], [-5.779, 5.083, 15.035], [-14.408, 4.8, 14.981], [-6.576, 3.927, 17.356], [-7.986, 7.33, 15.927], [-9.585, 5.074, 17.164], [-11.312, 7.563, 16.827], [-12.778, 4.897, 17.244], [-14.322, 7.4, 16.185], [-16.39, 3.644, 17.205], [-17.786, 6.518, 16.314], [-20.096, 4.658, 17.183], [-4.455, 7.276, 16.36], [-6.714, 7.706, 19.805], [-8.366, 5.087, 19.858], [-10.043, 7.891, 19.651], [-11.656, 5.122, 19.97], [-13.436, 7.826, 19.688], [-15.019, 5.06, 19.607], [-16.844, 7.65, 19.773], [-18.393, 4.966, 19.727], [-20.168, 7.739, 19.616], [-4.986, 5.05, 19.794], [-4.979, 8.826, 22.484], [-6.66, 6.051, 22.484], [-8.34, 8.826, 22.484], [-10.021, 6.051, 22.484], [-11.702, 8.826, 22.484], [-13.382, 6.051, 22.484], [-15.063, 8.826, 22.484], [-16.743, 6.051, 22.484], [-18.424, 8.826, 22.484], [-20.104, 6.051, 22.484], [-6.823, 4.112, 25.183], [-8.504, 6.886, 25.183], [-10.184, 4.112, 25.183], [-11.865, 6.886, 25.183], [-13.545, 4.112, 25.183], [-15.226, 6.886, 25.183], [-16.906, 4.112, 25.183], [-18.587, 6.886, 25.183], [-20.268, 4.112, 25.183], [-5.142, 6.886, 25.183]]}, "work_of_adhesion_is_capped": "The calculated work to part is larger than the metal's own work of cohesion, so the work of adhesion is the latter. The work to part is the interface's, and a margin of under about 0.1 J/m² doesn't settle which would break first.", "notes_on_the_results": {"warnings": ["The first layer's atoms have moved sideways against one another by 0.5 Å in rms, so that layer has turned or rearranged under the rest of the film, and the results are for that structure. In PET-MAD this placing takes 1.49 J/m² to part, against a median of 1.49 for all 16."]}, "run_times": ["search of a film's placings with PET-MAD (120 atoms): 106 s on 16 vCPUs (AMD EPYC).", "r²SCAN+rVV10 relaxation of a slab, 5 runs (40 to 120 atoms): 35 to 483 s each on 16 vCPUs (AMD EPYC)."]}